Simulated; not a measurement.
{"formula": "LaPt2ZnSi", "space_group": "P4/nmm", "property": "surface energy and work function", "of": {"face": "(0 0 1)", "terminations": ["Pt, with La at 1.06 Å beneath it as cut", "2 Zn, with Pt at 1.55 Å beneath it as cut"]}, "method": {"name": "r²SCAN on a slab", "program": "dft", "known_error": "In our r²SCAN tests, work functions were 0.2 eV too low on average and up to 0.7 (37 faces of 16 crystals), and five elements' mean surface energies within 21% of measurement; compounds' are untested."}, "notes": ["The surface stress is rough: in our test on one face of a metal, it went from 0.8 to 1.9 N/m with the mesh and the thickness.", "The cut breaks 22.2 La–Zn (3.36 Å) and 22.2 Pt–Zn (2.63 Å) bonds per nm², for the two new faces together.", "The slab's two sides differ, so its energy and stress are their means, and any pair of numbers is in the order of the terminations.", "The slab is bare and stoichiometric. A learned potential (PET-OMat) chose its cut and starting positions, from which r²SCAN relaxed it, with its middle held. A reconstruction may have been missed, and no other thickness was tried.", "The values leave out spin–orbit coupling."], "values": {"mean_surface_energy_J_per_m2": 1.29, "work_function_eV": [4.04, 3.46], "mean_tensile_surface_stress_averaged_over_directions_N_per_m": 0.9, "outer_atoms_move_out_from_slab_middle_A": [{"Pt": -0.18}, {"Zn": -0.06}]}, "structure": {"origin_choice": 2, "cell": {"a": 4.244, "c": 10.454}, "sites": [["La", "2c", 0.25, 0.25, 0.2503], ["Pt", "2a", 0.75, 0.25, 0], ["Pt", "2c", 0.25, 0.25, 0.6485], ["Zn", "2b", 0.75, 0.25, 0.5], ["Si", "2c", 0.25, 0.25, 0.8791]], "relaxed_in": "r²SCAN", "starting_structure": "a guess, made by putting other elements into another crystal's structure, and relaxing or resizing it with learned potentials", "slab": {"atoms": 10, "thickness_A": 10.5, "surface_cell": {"a": 4.24, "b": 4.24, "gamma": 90.0}}}, "ground_state": {"method": "r²SCAN", "program": "dft", "energy_above_hull_meV_per_atom": 1, "magnetic_order": "none"}, "run_times": {"this_property": ["The learned potential PET-OMat, first guess at the structure, which DFT may not use (10 atoms): 12 s on 4 vCPUs (AMD EPYC).", "The learned potential PET-OMat, screening and relaxations of candidate slabs, 3 runs (at most 112 atoms): from 30 s (1 face) to 3.0 min (13 faces) on 16 vCPUs (Intel Xeon), summing to 4.0 min.", "r²SCAN relaxation in a fixed cell, 4 runs (cell with vacuum): from 13 s (10 atoms, 81 k-points, 5 steps) to 65 s (40 atoms, 18 k-points, 5 steps) on 16 vCPUs (Intel Xeon), summing to 3.1 min.", "r²SCAN single point, 7 runs: from 13 s (10 atoms, 1,183 k-points) to 2.1 min (40 atoms, 45 k-points, cell with vacuum) on 16 vCPUs (Intel Xeon), summing to 6.5 min.", "r²SCAN single point (10 atoms, 169 k-points, cell with vacuum): 44 s on 4 vCPUs (Intel Xeon).", "Together these used 3.7 vCPU-hours.", "These runs were for 4 cuts of its faces together."]}}